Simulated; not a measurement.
{"formula": "Sr2ScO3F", "space_group": "P4/nmm", "property": "elastic stiffness", "method": {"name": "r²SCAN, from the stresses under strains of about 1% with the atoms relaxed, at 0 K", "program": "dft", "known_error": "In our tests of r²SCAN on semiconductors and insulators without moments, the bulk modulus was typically 6% from the measured one (167 crystals), and the shear modulus 4%, mostly too high (57)."}, "notes": ["The constants are the independent ones, in Voigt's notation, with x along a and y in the plane of a and b.", "The first three moduli are a polycrystal's, as Hill's means of Reuss's and Voigt's bounds, and they give the sound speeds and the Debye temperature. The hydrostatic bulk modulus is a single crystal's, in the limit of zero pressure. The minimum conductivity is Cahill's estimate of what vibrations alone would carry in the same solid fully disordered, at high temperature, and isn't the crystal's.", "An elastically stable crystal can still have unstable vibrations.", "The remaining notes are on the crystal's structure and ground state.", "The gap in r²SCAN is typically 20 to 30% too narrow, by our tests."], "structure": {"origin_choice": 2, "cell": {"a": 4.044, "c": 12.876}, "sites": [["Sr", "2c", 0.25, 0.25, 0.104], ["Sr", "2c", 0.25, 0.25, 0.378], ["Sc", "2c", 0.25, 0.25, 0.7626], ["O", "2c", 0.25, 0.25, 0.9175], ["O", "4f", 0.75, 0.25, 0.2613], ["F", "2c", 0.25, 0.25, 0.5691]], "relaxed_in": "r²SCAN", "starting_structure": "a calculated one, made by putting other elements into a structure from the Materials Project or the Crystallography Open Database and relaxing it with the learned potential PET-OMat"}, "values": {"bulk_modulus_GPa": 105, "shear_modulus_GPa": 50.3, "young_modulus_GPa": 130, "poisson_ratio": 0.29, "elastically_stable": true, "elastic_constants_GPa": {"C11": 176, "C12": 70.5, "C13": 68.5, "C33": 176, "C44": 41.5, "C66": 65.9}, "density_g_per_cm3": 4.53, "hydrostatic_bulk_modulus_GPa": 105, "bulk_modulus_bounds_GPa": [105, 105], "shear_modulus_bounds_GPa": [49.5, 51.1], "universal_anisotropy_index": 0.16, "bulk_over_shear_modulus": 2.08, "young_moduli_along_x_y_z_GPa": [136, 136, 138], "linear_compressibilities_along_x_y_z_per_TPa": [3.16, 3.16, 3.22], "longitudinal_sound_speed_km_per_s": 6.16, "transverse_sound_speed_km_per_s": 3.33, "mean_sound_speed_km_per_s": 3.72, "debye_temperature_K": 449, "minimum_lattice_thermal_conductivity_W_per_m_K": 1.2}, "ground_state": {"method": "r²SCAN", "program": "dft", "energy_above_hull_meV_per_atom": 18, "magnetic_order": "none"}, "run_times": {"this_property": ["r²SCAN relaxation in a fixed cell for the elastic constants, 4 runs (14 atoms, 100 k-points): from 11 s (5 steps) to 14 s (6 steps) on 16 vCPUs (AMD EPYC), summing to 49 s.", "r²SCAN relaxation in a fixed cell for the elastic constants (14 atoms, 100 k-points, 3 steps): 17 s on 4 vCPUs (AMD EPYC).", "Together these used 14 vCPU-minutes."]}}